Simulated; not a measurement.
{"formula": "SrCuInS3", "space_group": "P2_1/m", "property": "point defect", "of": {"defect": "S vacancy", "site": ["S", "2e", 0.7754, 0.25, 0.4702]}, "method": {"name": "HSE06 supercell at one k-point, with the atoms held where r²SCAN left them after a search in PBEsol, and corrected for its size", "program": "VASP 6.6.1, with our DFT code for the band gap and the permittivities, and pydefect 0.10.1 for the correction", "known_error": "Seven anion vacancies' levels were 0.5 eV from measured ones on average."}, "notes": ["The remaining notes are on the crystal's structure and ground state.", "r²SCAN puts Cu's and Ag's filled d levels too high, so such a compound's gap is typically 0.6 to 1.1 eV too narrow, and can close."], "caution": "Some of these results are doubtful; see the notes after them.", "values": {"host_band_gap_eV": 1.67, "stable_charges": [2, 0], "transition_levels": [{"charges": "+2/0", "above_valence_band_eV": 0.57, "below_conduction_band_eV": 1.09}]}, "structure": {"cell": {"a": 8.117, "b": 3.914, "c": 8.478, "beta": 104.28}, "sites": [["Sr", "2e", 0.1881, 0.25, 0.2435], ["Cu", "2e", 0.0696, 0.25, 0.5795], ["In", "2e", 0.667, 0.25, 0.1561], ["S", "2e", 0.1117, 0.25, 0.8631], ["S", "2e", 0.56, 0.25, 0.8422], ["S", "2e", 0.7754, 0.25, 0.4702]], "relaxed_in": "r²SCAN", "starting_structure": "a calculated one from the Open Quantum Materials Database"}, "ground_state": {"method": "r²SCAN", "program": "our DFT code", "energy_above_hull_meV_per_atom": 48, "magnetic_order": "none"}, "notes_on_the_results": {"notes": ["Charges from +2 to −2 were calculated, in a supercell of 48 atoms whose images lie 10.2 Å apart. There, at one mean-value k-point, away from Γ, VASP relaxed 13 defect structures with PBEsol, and then, with r²SCAN, the best at each charge that the defect held. A relaxation stops, often at its first step in the second functional, once it is predicted to gain under 4 meV more in the first or 8 meV in the second, and that gain is counted. One that runs out of steps may have up to 50 meV left. The size correction (after Kumagai and Oba) uses a static permittivity of 12 to 21 by axis. Of three sites it is on the one that is lowest at a charge of +2, by 0.08 and 0.11 eV in PBEsol. Its other charges were started only there, and on another site its levels may differ.", "VASP then ran HSE06 on four of the defect's structures and on the perfect cell, with the atoms held. Those are the states that were stable in r²SCAN or might become so, and the hybrid hasn't tested any other charge. The valence-band top is the perfect cell's highest level, moved by r²SCAN's step from its k-point to the true top, and the gap of 1.7 eV is HSE06's by our DFT code.", "As the Fermi level rises through the gap, the defect's charge goes from +2 to 0. (+2/0) lies 0.57 eV above the valence-band top and 1.09 eV below the conduction-band bottom. It takes more than one electron at once (negative U), and there the charge +1 lies 0.44 eV higher. No negative state was found to be stable in the gap (though the crossing (0/−1) lies only 0.17 eV inside the conduction band).", "Counting from the valence-band top, the study from r²SCAN's energies, in the same gap, has (+2/0) at 0.54 eV.", "At a charge of +2, its 3 nearest Cu (at first 2.34 to 2.42 Å away) move about 0.25 Å outwards, and its nearest In (at first 2.59 Å away) moves about 0.3 Å outwards. At a charge of 0, its 3 nearest Cu (at first 2.34 to 2.42 Å away) move about 0.1 Å inwards, and its nearest In (at first 2.59 Å away) moves about 0.65 Å inwards.", "Not every starting structure settled in the search for a distortion that traps an electron at a charge of +2, so a lower state at a charge of +1 may have been missed."]}, "run_times": {"this_property": ["Our DFT code, r²SCAN single point (12 atoms, 36 k-points): 11 s on 4 vCPUs (Intel Xeon).", "Our DFT code, HSE06 single point with band energies (12 atoms, 70 k-points, bands at 1 k-point): 97 s on 16 vCPUs (AMD EPYC).", "Our DFT code, r²SCAN single point with band energies (12 atoms, 72 k-points, bands at 4 k-points): 20 s on 4 vCPUs (Intel Xeon).", "Our DFT code, r²SCAN DFPT Γ-point phonons, permittivity and Born charges with their ground state (12 atoms, 80 k-points, further k-points of its own for the field's response): 91 s on 16 vCPUs (Intel Xeon).", "pydefect, finite-size charge corrections, 21 runs: 2 to 4 s each on 4 vCPUs, summing to 56 s.", "Its runs, timed or not, include those on the perfect crystal, and the semilocal search for the defect's structures."]}}